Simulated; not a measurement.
{"formula": "Sr2CaRhO6", "space_group": "P2_1/c", "property": "refractive index and optical absorption", "method": {"name": "r²SCAN by independent particles, moved to HSE06's gap, without excitons, local fields, phonons or spin–orbit coupling", "program": "dft", "known_error": "We have no test on magnets, and in our tests on 54 other crystals with direct gaps over 1.2 eV, it missed the refractive index measured below the gap by 3% on average."}, "notes": ["The onsets share the error of HSE06's gap. In our one test on a magnet of a 4d or 5d metal HSE06's gap was about 2 eV wider than the measured one, and in 44 magnetic insulators of 3d metals it missed by 0.7 eV on average.", "Coordinates of k are in the reciprocal axes of the conventional cell.", "The remaining notes are on the crystal's structure and ground state.", "r²SCAN can choose the wrong magnetic order, or give one to a crystal that really has none."], "caution": "Some of these results are doubtful; see the notes after them.", "structure": {"cell": {"a": 5.735, "b": 5.843, "c": 9.931, "beta": 124.85}, "sites": [["Sr", "4e", 0.26, 0.045, 0.75], ["Ca", "2a", 0, 0, 0], ["Rh", "2d", 0.5, 0, 0.5], ["O", "4e", 0.1938, 0.0223, 0.2718], ["O", "4e", 0.2701, 0.6895, 0.0391], ["O", "4e", 0.3582, 0.2306, 0.0441]], "relaxed_in": "r²SCAN", "starting_structure": "a calculated one from the Alexandria database"}, "values": {"refractive_index_at_long_wavelengths": 2.67, "electronic_permittivity": 7.14, "refractive_index_at_589_nm": 2.95, "refractive_index_at_589_nm_by_polarisation": {"at 23° from a": 2.82, "at 12° from c": 2.95, "along b": 3.09}, "birefringence_at_long_wavelengths": 0.054, "birefringence_at_589_nm": 0.277, "abbe_number": null, "onset_of_direct_absorption_at_1_per_μm_eV": 1.55, "onset_above_band_gap_eV": 0.23, "onset_of_direct_absorption_at_10_per_μm_eV": 1.8, "direct_absorption_at_589_nm_per_μm": 39, "efficiency_of_an_ideal_solar_cell_0.5_μm_thick_by_direct_absorption_percent": 26.1}, "ground_state": {"method": "r²SCAN", "program": "dft", "energy_above_hull_meV_per_atom": 0, "magnetic_order": "antiferromagnetic"}, "notes_on_the_results": {"notes": ["Every transition is moved up by 0.79 eV, which makes the least direct gap 1.42 eV, as in HSE06. The band gap in HSE06 is 1.32 eV, and without phonons nothing is absorbed between the two.", "The transition across r²SCAN's least direct gap, at a point near k = (0.03, 0, −0.47), is forbidden or nearly so: its Kane energy 2|p|²/m is under 0.01 eV. No transition at that point up to 3.0 eV higher has a mean Kane energy of 1 eV.", "Some polarisation reaches 1 per μm at 1.51 eV, and at 1.70 eV all of them do, a spread of 0.19 eV. The first polarisation lies at 19° from a and the last at 49° from c, 86° apart.", "Up to 8 eV, the mean ε₂, smoothed, has 5 peaks, of which the lowest in energy and the most prominent are 11 at 2.0 eV, 11 at 2.5 eV, 5.4 at 5.7 eV and 6.1 at 7.3 eV.", "Light of 589 nm lies above the direct gap, so the index there is the real part of a complex one, which we haven't tested and which can change fast with the wavelength. The mean index doesn't rise from 656 nm to 486, where it is 3.94 and 2.55, so it has no Abbe number.", "Sunlight (AM1.5G) offers 35.5 mA/cm² above the band gap of 1.32 eV, of which a film 500 nm thick on a mirror, with no reflection at its front, absorbs 27.9 by direct transitions. With only the radiative loss of a perfect absorber with that gap, a film's efficiency would be 26.1%. That is as uncertain as the absorption near the edge.", "The shift exceeds the gap that it corrects, so the strength of the absorption near the edge is uncertain. Where that absorption is strong, the index is uncertain too, even at long wavelengths. In a magnet one shift for all transitions is crude, and those within an ion's own shell, which colour many such crystals, are missing.", "HSE06 can hold up moments and open a false gap in a compound of a 4d or 5d metal that is really a metal, as many ruthenates and molybdates are.", "The remaining notes are on the crystal's structure and ground state.", "Without a U, the gap in r²SCAN of a compound with moments on an open d shell can be several times too narrow.", "The ground state leaves out spin–orbit coupling, which is strong on Rh, and can change or remove the moments, and with them the order and any gap."]}, "run_times": {"this_property": ["HSE06 single point with band energies (20 atoms, 36 k-points, bands at 9 k-points, spin-polarised): 3.3 min on 16 vCPUs (AMD EPYC).", "r²SCAN single point with independent-particle optics, 2 runs (20 atoms, 150 k-points, spin-polarised): 48 s (1 k-point for the optics, 66 empty bands) and 18 min (100 empty bands) on 16 vCPUs (AMD EPYC).", "Together these used 5.8 vCPU-hours."]}}